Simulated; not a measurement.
{"material": "amorphous Hf₆₆Y₂₉Al₅ oxide", "family": "amorphous high-κ oxides", "design": {"base": "Hf", "second": "Y", "second_percent": 29, "third": "Al", "third_percent": 5, "fourth": null, "fourth_percent": 0, "nitrogen": 0}, "nominal_atomic_percent": {"Al": 1.77, "Hf": 23.32, "O": 64.66, "Y": 10.25}, "method": "One cell of this glass, which learned potentials quenched from the melt and DFT then relaxed. One cell's values scatter about the glass's. Springs kept the hot anions from pairing. So fast a quench leaves more disorder than a real glass has, and the composition may really crystallise or unmix. VASP then calculated the cells in r²SCAN+rVV10 at one k-point, without spin. A cell counts as relaxed if no force is over 0.15 eV/Å. A learned potential proposes how the ions follow a strain or a field, and directions in which it slides are pinned. That can leave one cell's modulus a fifth too high. The moduli are Voigt's averages, an upper bound. Neighbours are counted within 1.32 times the cation's usual distance to its three nearest anions, and their means are over the cations. The mean bond length averages each kind of bond's median. The formation energy is from the elements' crystals and molecules, whose runs had their own cutoff and k-meshes, with no correction. The electrons' responses are plain r²SCAN's. The spectrum is of independent electrons on a finer mesh, with the empty bands raised by HSE06's shift. Tauc's line is fitted where α is 30,000 to 200,000 per cm, and no gap is given where it ends well below the cells' lowest transitions. The index is at 633 nm, from ε∞ in a finite field, with that spectrum's dispersion.", "check_against_measurements": {"summary": "Against measurements on dense films and bulk glasses of oxides and oxynitrides, this method's mean error, and its root-mean-square error in a change, were: density 1% low and 5% (45 cases); Young's modulus 18% low and 21% (29 cases); index 1% high and 3% (34 cases); dielectric constant κ 3% low and 37% (76 cases); Tauc gap 13% low and 23% (31 cases, and 1 with no value). Over amorphous materials of all sorts, they were 1% high and 2% for 50 bond lengths, and 1% high and 13% for 53 coordination numbers. No formation energy or thermal conductivity was compared.", "properties": {"density": {"bar": "met", "least_change_taken_as_resolved": "12%"}, "Young's modulus": {"bar": "missed, with an error in a change of 21% (23% among films), against a bar of 11% and 64% for predicting no change", "least_change_taken_as_resolved": "26%"}, "refractive index": {"bar": "missed, with an error in a change of 4.1% among films, against a bar of 3.5% and 19% for predicting no change", "least_change_taken_as_resolved": "7%"}, "dielectric constant κ": {"bar": "missed, with an error in a change of 37% (45% among films), against a bar of 15% and 90% for predicting no change", "least_change_taken_as_resolved": "57%"}, "Tauc gap": {"bar": "missed, with an error in a change of 23%, against a bar of 9% and 39% for predicting no change", "least_change_taken_as_resolved": "26%"}, "mean bond length": {"bar": "missed, with an error in a change of 2.7% among films, against a bar of 2% and 22% for predicting no change", "least_change_taken_as_resolved": "4%"}, "mean coordination number": {"bar": "missed, with an error in a change of 13% (15% among films), against a bar of 10% and 69% for predicting no change", "least_change_taken_as_resolved": "17%"}}}, "atoms_in_the_cell": {"Al": 2, "Hf": 23, "O": 64, "Y": 10}, "density_g_per_cm3": 8.057, "youngs_modulus_gpa": 126.074, "mean_coordination": 6.229, "mean_bond_length_angstrom": 2.16, "formation_energy_ev_per_atom": -3.756, "static_dielectric_constant": 19.396, "refractive_index": 2.049, "tauc_gap_ev": 5.549, "bulk_modulus_gpa": 123.781, "shear_modulus_gpa": 47.388, "electronic_dielectric_constant": 4.079, "hse06_gap_between_levels_at_gamma_ev": 5.416, "failures": [], "structure_from_the_learned_potential": {"cubic_cell_side_angstrom": 10.785, "positions_angstrom": {"Al": [[6.585, 2.131, 8.726], [6.432, 2.575, 1.819]], "Hf": [[6.038, 7.024, 9.231], [0.473, 0.083, 10.577], [4.151, 4.262, 10.383], [4.285, 0.717, 10.728], [0.333, 8.945, 5.408], [1.886, 10.027, 2.427], [8.972, 6.532, 0.066], [0.67, 5.192, 5.485], [3.996, 2.556, 7.467], [0.618, 2.06, 5.022], [3.336, 8.116, 10.519], [8.381, 8.222, 7.836], [2.234, 10.763, 7.312], [6.358, 6.46, 5.808], [9.179, 3.9, 2.702], [3.506, 7.118, 7.111], [0.594, 7.823, 8.691], [9.389, 2.727, 10.456], [6.0, 9.308, 3.343], [6.048, 5.925, 2.038], [3.667, 4.332, 4.225], [1.257, 4.852, 9.104], [6.811, 2.574, 5.437]], "O": [[4.36, 8.342, 8.641], [0.367, 2.031, 0.32], [1.939, 8.682, 7.058], [6.948, 7.853, 4.363], [1.88, 9.08, 4.195], [2.207, 4.717, 0.144], [8.521, 1.604, 5.72], [2.368, 6.703, 8.873], [8.23, 2.632, 8.647], [3.557, 2.561, 0.329], [4.663, 3.034, 5.584], [4.041, 9.931, 3.142], [5.152, 7.683, 2.365], [0.288, 5.89, 7.448], [7.96, 10.158, 7.447], [4.529, 6.342, 10.569], [6.137, 0.664, 9.556], [0.251, 4.184, 2.065], [2.859, 5.563, 2.815], [3.601, 0.879, 8.661], [2.415, 1.832, 6.36], [8.124, 2.227, 1.234], [3.989, 10.523, 6.302], [9.847, 7.035, 1.778], [2.967, 3.933, 8.501], [0.344, 7.037, 4.717], [1.667, 3.691, 4.422], [7.135, 4.38, 6.165], [7.949, 6.203, 8.839], [10.025, 2.118, 3.524], [5.662, 4.096, 1.145], [0.452, 0.215, 5.988], [4.55, 7.751, 5.536], [1.608, 9.095, 9.881], [2.351, 8.073, 1.576], [1.833, 1.03, 3.503], [5.103, 5.936, 7.581], [7.536, 9.81, 2.229], [6.998, 6.777, 0.434], [5.314, 5.532, 4.103], [8.439, 6.701, 6.244], [10.239, 8.687, 7.226], [2.391, 0.34, 0.761], [5.702, 1.073, 1.321], [10.41, 3.785, 9.049], [0.079, 10.116, 1.62], [8.95, 4.542, 0.507], [5.367, 3.32, 9.048], [6.965, 8.786, 9.481], [0.226, 6.296, 10.187], [5.977, 1.632, 7.156], [2.701, 5.739, 5.73], [3.896, 2.777, 3.06], [9.753, 4.916, 4.348], [6.471, 7.962, 7.226], [7.123, 2.82, 3.456], [6.281, 0.311, 4.42], [7.784, 5.497, 2.799], [4.571, 9.53, 0.181], [9.266, 0.552, 10.035], [10.665, 3.41, 6.345], [9.509, 9.355, 4.37], [9.553, 8.235, 9.623], [0.722, 0.482, 8.579]], "Y": [[5.708, 10.066, 7.637], [3.395, 7.511, 3.685], [9.496, 0.806, 7.588], [1.909, 2.714, 1.833], [8.95, 4.686, 7.419], [8.572, 0.439, 3.701], [1.082, 6.111, 1.545], [7.463, 10.364, 0.136], [3.997, 0.927, 4.414], [9.002, 7.094, 3.873]]}}, "structure_relaxed_by_dft": {"cubic_cell_side_angstrom": 10.777, "positions_angstrom": {"Al": [[6.58, 2.121, 8.717], [6.416, 2.572, 1.825]], "Hf": [[6.039, 7.009, 9.228], [0.47, 0.083, 10.573], [4.143, 4.255, 10.379], [4.284, 0.718, 10.717], [0.34, 8.934, 5.408], [1.894, 10.022, 2.424], [8.971, 6.521, 0.055], [0.678, 5.183, 5.476], [4.0, 2.553, 7.465], [0.621, 2.052, 5.01], [3.331, 8.1, 10.511], [8.371, 8.216, 7.823], [2.231, 10.753, 7.309], [6.356, 6.447, 5.798], [9.164, 3.905, 2.695], [3.504, 7.1, 7.114], [0.592, 7.818, 8.681], [9.375, 2.718, 10.437], [5.985, 9.314, 3.351], [6.036, 5.927, 2.03], [3.667, 4.33, 4.221], [1.257, 4.847, 9.099], [6.804, 2.551, 5.432]], "O": [[4.361, 8.316, 8.641], [0.361, 2.035, 0.316], [1.937, 8.654, 7.049], [6.941, 7.85, 4.361], [1.889, 9.095, 4.201], [2.198, 4.711, 0.144], [8.532, 1.606, 5.716], [2.369, 6.698, 8.885], [8.226, 2.614, 8.631], [3.549, 2.554, 0.328], [4.657, 3.037, 5.578], [4.031, 9.94, 3.122], [5.144, 7.688, 2.374], [0.302, 5.907, 7.442], [7.934, 10.151, 7.434], [4.53, 6.331, 10.576], [6.132, 0.66, 9.551], [0.25, 4.186, 2.07], [2.861, 5.56, 2.806], [3.601, 0.871, 8.66], [2.417, 1.825, 6.353], [8.109, 2.232, 1.228], [3.985, 10.51, 6.301], [9.832, 7.023, 1.777], [2.972, 3.94, 8.491], [0.364, 7.034, 4.701], [1.675, 3.681, 4.408], [7.12, 4.369, 6.154], [7.958, 6.197, 8.837], [10.014, 2.124, 3.517], [5.652, 4.095, 1.149], [0.47, 0.209, 5.982], [4.542, 7.753, 5.546], [1.618, 9.1, 9.859], [2.347, 8.074, 1.575], [1.821, 1.034, 3.506], [5.107, 5.921, 7.577], [7.526, 9.795, 2.232], [6.994, 6.775, 0.432], [5.3, 5.547, 4.099], [8.437, 6.695, 6.238], [10.231, 8.724, 7.231], [2.385, 0.346, 0.758], [5.697, 1.064, 1.324], [10.385, 3.802, 9.046], [0.076, 10.108, 1.624], [8.949, 4.537, 0.516], [5.364, 3.306, 9.054], [6.96, 8.775, 9.458], [0.225, 6.296, 10.177], [5.962, 1.631, 7.151], [2.711, 5.727, 5.719], [3.901, 2.769, 3.054], [9.746, 4.921, 4.346], [6.461, 7.942, 7.221], [7.122, 2.825, 3.455], [6.274, 0.336, 4.422], [7.765, 5.496, 2.801], [4.565, 9.522, 0.174], [9.261, 0.542, 10.023], [10.678, 3.422, 6.343], [9.506, 9.351, 4.375], [9.545, 8.232, 9.614], [0.732, 0.505, 8.578]], "Y": [[5.694, 10.038, 7.649], [3.386, 7.506, 3.696], [9.496, 0.783, 7.58], [1.896, 2.716, 1.83], [8.943, 4.676, 7.398], [8.573, 0.436, 3.679], [1.076, 6.11, 1.548], [7.454, 10.339, 0.136], [3.977, 0.934, 4.415], [8.998, 7.099, 3.863]]}}, "run_times": ["melt and quench on the learned potential PET-MAD-S 1.6 (with VASP's single points, to correct its pressure), 6 runs (99 to 102 atoms): 6,917 to 8,078 s each on 4 vCPUs (AMD EPYC).", "r²SCAN+rVV10 relaxation in VASP, 6 runs (99 to 102 atoms): 327 to 789 s each on 16 vCPUs (AMD EPYC, Intel Xeon).", "r²SCAN response to a field in VASP, 4 runs (99 to 102 atoms): 877 to 1,920 s each on 16 vCPUs (AMD EPYC, Intel Xeon).", "r²SCAN+rVV10 force constants in VASP, 4 runs (99 to 102 atoms): 522 to 678 s each on 16 vCPUs (AMD EPYC).", "r²SCAN+rVV10 elastic constants in VASP, 5 runs (99 to 102 atoms): 1,190 to 2,556 s each on 16 vCPUs (AMD EPYC).", "HSE06 levels in VASP, 4 runs (99 to 102 atoms): 179 to 480 s each on 16 vCPUs (AMD EPYC, Intel Xeon).", "r²SCAN optical spectrum in VASP, 4 runs (99 to 102 atoms): 712 to 862 s each on 16 vCPUs (AMD EPYC, Intel Xeon).", "r²SCAN+rVV10 elastic constants in VASP, with no result: 1,196 s on 16 vCPUs (AMD EPYC)."]}